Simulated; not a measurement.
{"formula": "Y6GeBi2Te3", "space_group": "C2/m", "property": "Bader charges", "method": {"name": "r²SCAN+rVV10, with Bader's analysis of the density", "program": "our DFT code", "known_error": "In our tests on over 100 crystals, our DFT code's and VASP's mean charges of an element differed by 0.01 e in the median, and by about 0.3 e at most, in perchlorates, where our DFT code's match a calculation with all the electrons."}, "notes": ["A Bader charge is not an oxidation state: in a salt it's usually smaller, and in an alloy it also counts how the atoms share the space.", "Our own script averages the atoms' charges, and gives any maximum of the density on a bond between two like atoms of a non-metal or metalloid to those atoms.", "Electrons between the atoms, as in an electride, count as an atom's unless the density has a maximum there.", "The values leave out spin–orbit coupling."], "values": {"mean_charges_e": {"Y": 1.7, "Ge": -2.23, "Bi": -1.76, "Te": -1.48}, "mean_basin_volumes_Å3": {"Y": 17.1, "Ge": 37.1, "Bi": 42.7, "Te": 41.9}}, "structure": {"cell": {"a": 19.007, "b": 4.339, "c": 8.736, "beta": 103.05}, "sites": [["Y", "4i", 0.1538, 0, 0.0782], ["Y", "4i", 0.1657, 0, 0.5809], ["Y", "4i", 0.4995, 0, 0.2228], ["Ge", "2a", 0, 0, 0], ["Bi", "4i", 0.3331, 0, 0.6666], ["Te", "2c", 0, 0, 0.5], ["Te", "4i", 0.3296, 0, 0.1646]], "relaxed_in": "r²SCAN+rVV10", "starting_structure": "a calculated one from the Alexandria database"}, "ground_state": {"method": "r²SCAN+rVV10", "program": "our DFT code", "energy_above_hull_meV_per_atom": 13, "magnetic_order": "none"}, "run_times": {"this_property": ["Our DFT code, r²SCAN+rVV10 single point with Bader charges (12 atoms, 288 k-points): 23 s on 16 vCPUs (AMD EPYC)."]}}